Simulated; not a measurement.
{"material": "amorphous Dy₂O₃ on 4H-SiC", "family": "amorphous insulators on GaN and silicon carbide", "design": {"channel": "4H-SiC", "host": "Dy", "guest": null, "share": 0.3, "nitrogen": 0}, "what": "one periodic stack of amorphous Dy₂O₃ and 4H-SiC(0001), with two interfaces", "formula": "Dy36C120H24O66Si120", "method": "Quenched from the melt with the learned potential PET-MAD, and partly relaxed in r²SCAN (our DFT code) with the channel's inner planes held. The barriers use this stack's line-up, HSE06 edges for the channel, and dielectric-dependent PBE0 edges for the vibrating glass. The channel is two mirrored halves, whose backs are capped with hydrogen and face each other across a gap.", "check_against_measurements": {"summary": "Barriers for holes were compared with 18 photoemission values from three groups, mostly of simple oxides on GaN. A change of insulator within one group's values was 0.63 eV off, against 1.03 eV for predicting no change, but among the metal oxides alone it was hardly better than predicting no change. Barriers for electrons failed the same check (1.6 eV off, no better than no change), and oxynitrides, the interface's own dipole and the other properties are unchecked.", "properties": {"barrier for holes": {"bar": "missed, with an error in a change of 0.63 eV, where 0.5 was allowed and predicting no change gives 1.03", "least_change_taken_as_resolved": "0.65 eV"}}, "failed": {"barrier for electrons": "an error in a change of 1.63 eV, against a bar of 0.50 and 1.60 for predicting no change"}}, "known_limit": "Against 12 measured cases on GaN and SiC, ten of this method's conduction edges were within about 0.8 eV, as often high as low. MgO's was about 3 eV too low, and that of an oxide of Al and Ti 1.5 eV too high. So a change in the barrier for electrons between insulators was no better than predicting none. Where our DFT code holds a lanthanide's 4f shell in the core, it uses pslibrary's PAW files with an added f projector. That projector was set by agreement with VASP, so a repeat in VASP isn't wholly independent.", "caveats": ["The learned potential treated Dy as Y. DFT has Dy with its 4f shell in the core, so the edges leave out any 4f levels.", "By our own rule, a cell is partly crystallised if its cations' strongest Bragg peak is over half a perfect crystal's. Glassy ones have 0.15 to 0.4 of it, and some lie between.", "The hybrid's gaps of these glasses can miss those of real films by about 2 eV either way. Silica's is 9.9 eV against a measured 8.9 (Afanas'ev and Stesmans, 2000), and MgO's barriers on GaN are 2.3 eV for holes and 0.1 for electrons, against a measured 1.2 and 2.8 (Supardan and colleagues, 2019)."], "caution": "Some of these results are doubtful; see the notes after them.", "quench_ps": 13.8, "partly_crystallised": false, "strongest_bragg_peak_of_the_cations": 0.36, "barriers_ev": {"electrons": 0.121, "holes": 2.152}, "r2scan_gap_at_one_k_point_ev": 1.112, "largest_force_left_ev_angstrom": 0.205, "structure_from_learned_potential": {"lattice_angstrom": [[9.228, 5.328, 0.0], [-9.228, 5.328, 0.0], [0.0, 0.0, 47.477]], "sites_fractional": [["Si", 0.0031, 0.5001, 0.5781], ["Si", 0.1689, 0.8353, 0.5784], ["Si", 0.0063, 0.0029, 0.576], ["Si", 0.1679, 0.3309, 0.5782], ["Si", 0.3357, 0.6657, 0.577], ["Si", 0.3399, 0.172, 0.5774], ["Si", 0.5024, 0.5035, 0.5764], ["Si", 0.6752, 0.841, 0.5761], ["Si", 0.5047, 0.0034, 0.58], ["Si", 0.6704, 0.3366, 0.5786], ["Si", 0.8349, 0.6707, 0.5784], ["Si", 0.8351, 0.1711, 0.5777], ["C", 0.1692, 0.6685, 0.5648], ["C", 0.3373, 0.0019, 0.5653], ["C", 0.1724, 0.169, 0.5637], ["C", 0.3336, 0.4992, 0.5639], ["C", 0.5027, 0.8363, 0.565], ["C", 0.5052, 0.3374, 0.5641], ["C", 0.6694, 0.6701, 0.5638], ["C", 0.8401, 0.0069, 0.5634], ["C", 0.6673, 0.1685, 0.5649], ["C", 0.8365, 0.5026, 0.5651], ["C", 0.0027, 0.8338, 0.5642], ["C", 0.0028, 0.3347, 0.5644], ["Si", 0.1668, 0.667, 0.5246], ["Si", 0.3342, 0.0002, 0.5249], ["Si", 0.1678, 0.1673, 0.5241], ["Si", 0.333, 0.4996, 0.5242], ["Si", 0.5002, 0.8342, 0.5246], ["Si", 0.501, 0.3339, 0.5243], ["Si", 0.6672, 0.6671, 0.5242], ["Si", 0.8346, 0.0016, 0.524], ["Si", 0.6663, 0.1668, 0.5248], ["Si", 0.8337, 0.5003, 0.5248], ["Si", 0.0004, 0.833, 0.5244], ["Si", 0.0003, 0.3334, 0.5245], ["C", 0.1667, 0.5, 0.511], ["C", 0.3333, 0.8333, 0.511], ["C", 0.1667, 1.0, 0.511], ["C", 0.3333, 0.3333, 0.511], ["C", 0.5, 0.6667, 0.511], ["C", 0.5, 0.1667, 0.511], ["C", 0.6667, 0.5, 0.511], ["C", 0.8333, 0.8333, 0.511], ["C", 0.6667, 1.0, 0.511], ["C", 0.8333, 0.3333, 0.511], ["C", 0.0, 0.6667, 0.511], ["C", 0.0, 0.1667, 0.511], ["Si", 0.1667, 0.5, 0.4711], ["Si", 0.3333, 0.8333, 0.4711], ["Si", 0.1667, 1.0, 0.4711], ["Si", 0.3333, 0.3333, 0.4711], ["Si", 0.5, 0.6667, 0.4711], ["Si", 0.5, 0.1667, 0.4711], ["Si", 0.6667, 0.5, 0.4711], ["Si", 0.8333, 0.8333, 0.4711], ["Si", 0.6667, 1.0, 0.4711], ["Si", 0.8333, 0.3333, 0.4711], ["Si", 0.0, 0.6667, 0.4711], ["Si", 0.0, 0.1667, 0.4711], ["C", 0.1667, 0.6667, 0.4579], ["C", 0.3333, 0.0, 0.4579], ["C", 0.1667, 0.1667, 0.4579], ["C", 0.3333, 0.5, 0.4579], ["C", 0.5, 0.8333, 0.4579], ["C", 0.5, 0.3333, 0.4579], ["C", 0.6667, 0.6667, 0.4579], ["C", 0.8333, 0.0, 0.4579], ["C", 0.6667, 0.1667, 0.4579], ["C", 0.8333, 0.5, 0.4579], ["C", 0.0, 0.8333, 0.4579], ["C", 0.0, 0.3333, 0.4579], ["Si", 0.1667, 0.6667, 0.4181], ["Si", 0.3333, 0.0, 0.4181], ["Si", 0.1667, 0.1667, 0.4181], ["Si", 0.3333, 0.5, 0.4181], ["Si", 0.5, 0.8333, 0.4181], ["Si", 0.5, 0.3333, 0.4181], ["Si", 0.6667, 0.6667, 0.4181], ["Si", 0.8333, 0.0, 0.4181], ["Si", 0.6667, 0.1667, 0.4181], ["Si", 0.8333, 0.5, 0.4181], ["Si", 0.0, 0.8333, 0.4181], ["Si", 0.0, 0.3333, 0.4181], ["C", 1.0, 0.5, 0.405], ["C", 0.1667, 0.8333, 0.405], ["C", 0.0, 0.0, 0.405], ["C", 0.1667, 0.3333, 0.405], ["C", 0.3333, 0.6667, 0.405], ["C", 0.3333, 0.1667, 0.405], ["C", 0.5, 0.5, 0.405], ["C", 0.6667, 0.8333, 0.405], ["C", 0.5, 1.0, 0.405], ["C", 0.6667, 0.3333, 0.405], ["C", 0.8333, 0.6667, 0.405], ["C", 0.8333, 0.1667, 0.405], ["Si", 1.0, 0.5, 0.3651], ["Si", 0.1667, 0.8333, 0.3651], ["Si", 0.0, 0.0, 0.3651], ["Si", 0.1667, 0.3333, 0.3651], ["Si", 0.3333, 0.6667, 0.3651], ["Si", 0.3333, 0.1667, 0.3651], ["Si", 0.5, 0.5, 0.3651], ["Si", 0.6667, 0.8333, 0.3651], ["Si", 0.5, 1.0, 0.3651], ["Si", 0.6667, 0.3333, 0.3651], ["Si", 0.8333, 0.6667, 0.3651], ["Si", 0.8333, 0.1667, 0.3651], ["C", 0.1667, 0.6667, 0.3518], ["C", 0.3333, 0.0, 0.3518], ["C", 0.1667, 0.1667, 0.3518], ["C", 0.3333, 0.5, 0.3518], ["C", 0.5, 0.8333, 0.3518], ["C", 0.5, 0.3333, 0.3518], ["C", 0.6667, 0.6667, 0.3518], ["C", 0.8333, 0.0, 0.3518], ["C", 0.6667, 0.1667, 0.3518], ["C", 0.8333, 0.5, 0.3518], ["C", 0.0, 0.8333, 0.3518], ["C", 0.0, 0.3333, 0.3518], ["H", 0.1667, 0.6667, 0.3293], ["H", 0.3333, 0.0, 0.3293], ["H", 0.1667, 0.1667, 0.3293], ["H", 0.3333, 0.5, 0.3293], ["H", 0.5, 0.8333, 0.3293], ["H", 0.5, 0.3333, 0.3293], ["H", 0.6667, 0.6667, 0.3293], ["H", 0.8333, 0.0, 0.3293], ["H", 0.6667, 0.1667, 0.3293], ["H", 0.8333, 0.5, 0.3293], ["H", 0.0, 0.8333, 0.3293], ["H", 0.0, 0.3333, 0.3293], ["Si", 0.0031, 0.501, 0.9976], ["Si", 0.171, 0.8337, 0.9987], ["Si", 0.9964, 0.0032, 0.9993], ["Si", 0.165, 0.3319, 0.0002], ["Si", 0.3356, 0.6681, 0.9972], ["Si", 0.3279, 0.1652, 0.9997], ["Si", 0.4959, 0.495, 0.0], ["Si", 0.6668, 0.8356, 0.0029], ["Si", 0.5014, 0.0089, 0.9982], ["Si", 0.6697, 0.3402, 0.0012], ["Si", 0.8322, 0.6714, 0.999], ["Si", 0.831, 0.1711, 0.0005], ["C", 0.1692, 0.6665, 0.012], ["C", 0.3337, 0.001, 0.0131], ["C", 0.1635, 0.1659, 0.0137], ["C", 0.3327, 0.5021, 0.0128], ["C", 0.4986, 0.8378, 0.0117], ["C", 0.4977, 0.3315, 0.0138], ["C", 0.6642, 0.6661, 0.0135], ["C", 0.832, 0.0026, 0.0138], ["C", 0.665, 0.1701, 0.0137], ["C", 0.8384, 0.5066, 0.0128], ["C", 0.0018, 0.8366, 0.012], ["C", 0.9997, 0.3356, 0.0133], ["Si", 0.1671, 0.6661, 0.0521], ["Si", 0.3336, 0.0002, 0.0526], ["Si", 0.1661, 0.1663, 0.053], ["Si", 0.3329, 0.5007, 0.0525], ["Si", 0.4993, 0.834, 0.0525], ["Si", 0.4992, 0.3327, 0.053], ["Si", 0.6663, 0.6664, 0.0532], ["Si", 0.8334, 0.0004, 0.0534], ["Si", 0.6658, 0.167, 0.053], ["Si", 0.8351, 0.5016, 0.0526], ["Si", 0.0008, 0.8339, 0.0522], ["Si", 0.0, 0.3344, 0.0527], ["C", 0.1667, 0.5, 0.0662], ["C", 0.3333, 0.8333, 0.0662], ["C", 0.1667, 1.0, 0.0662], ["C", 0.3333, 0.3333, 0.0662], ["C", 0.5, 0.6667, 0.0662], ["C", 0.5, 0.1667, 0.0662], ["C", 0.6667, 0.5, 0.0662], ["C", 0.8333, 0.8333, 0.0662], ["C", 0.6667, 1.0, 0.0662], ["C", 0.8333, 0.3333, 0.0662], ["C", 0.0, 0.6667, 0.0662], ["C", 0.0, 0.1667, 0.0662], ["Si", 0.1667, 0.5, 0.1061], ["Si", 0.3333, 0.8333, 0.1061], ["Si", 0.1667, 1.0, 0.1061], ["Si", 0.3333, 0.3333, 0.1061], ["Si", 0.5, 0.6667, 0.1061], ["Si", 0.5, 0.1667, 0.1061], ["Si", 0.6667, 0.5, 0.1061], ["Si", 0.8333, 0.8333, 0.1061], ["Si", 0.6667, 1.0, 0.1061], ["Si", 0.8333, 0.3333, 0.1061], ["Si", 0.0, 0.6667, 0.1061], ["Si", 0.0, 0.1667, 0.1061], ["C", 0.1667, 0.6667, 0.1194], ["C", 0.3333, 0.0, 0.1194], ["C", 0.1667, 0.1667, 0.1194], ["C", 0.3333, 0.5, 0.1194], ["C", 0.5, 0.8333, 0.1194], ["C", 0.5, 0.3333, 0.1194], ["C", 0.6667, 0.6667, 0.1194], ["C", 0.8333, 0.0, 0.1194], ["C", 0.6667, 0.1667, 0.1194], ["C", 0.8333, 0.5, 0.1194], ["C", 0.0, 0.8333, 0.1194], ["C", 0.0, 0.3333, 0.1194], ["Si", 0.1667, 0.6667, 0.1591], ["Si", 0.3333, 0.0, 0.1591], ["Si", 0.1667, 0.1667, 0.1591], ["Si", 0.3333, 0.5, 0.1591], ["Si", 0.5, 0.8333, 0.1591], ["Si", 0.5, 0.3333, 0.1591], ["Si", 0.6667, 0.6667, 0.1591], ["Si", 0.8333, 0.0, 0.1591], ["Si", 0.6667, 0.1667, 0.1591], ["Si", 0.8333, 0.5, 0.1591], ["Si", 0.0, 0.8333, 0.1591], ["Si", 0.0, 0.3333, 0.1591], ["C", 1.0, 0.5, 0.1722], ["C", 0.1667, 0.8333, 0.1722], ["C", 0.0, 0.0, 0.1722], ["C", 0.1667, 0.3333, 0.1722], ["C", 0.3333, 0.6667, 0.1722], ["C", 0.3333, 0.1667, 0.1722], ["C", 0.5, 0.5, 0.1722], ["C", 0.6667, 0.8333, 0.1722], ["C", 0.5, 1.0, 0.1722], ["C", 0.6667, 0.3333, 0.1722], ["C", 0.8333, 0.6667, 0.1722], ["C", 0.8333, 0.1667, 0.1722], ["Si", 1.0, 0.5, 0.2121], ["Si", 0.1667, 0.8333, 0.2121], ["Si", 0.0, 0.0, 0.2121], ["Si", 0.1667, 0.3333, 0.2121], ["Si", 0.3333, 0.6667, 0.2121], ["Si", 0.3333, 0.1667, 0.2121], ["Si", 0.5, 0.5, 0.2121], ["Si", 0.6667, 0.8333, 0.2121], ["Si", 0.5, 1.0, 0.2121], ["Si", 0.6667, 0.3333, 0.2121], ["Si", 0.8333, 0.6667, 0.2121], ["Si", 0.8333, 0.1667, 0.2121], ["C", 0.1667, 0.6667, 0.2254], ["C", 0.3333, 0.0, 0.2254], ["C", 0.1667, 0.1667, 0.2254], ["C", 0.3333, 0.5, 0.2254], ["C", 0.5, 0.8333, 0.2254], ["C", 0.5, 0.3333, 0.2254], ["C", 0.6667, 0.6667, 0.2254], ["C", 0.8333, 0.0, 0.2254], ["C", 0.6667, 0.1667, 0.2254], ["C", 0.8333, 0.5, 0.2254], ["C", 0.0, 0.8333, 0.2254], ["C", 0.0, 0.3333, 0.2254], ["H", 0.1667, 0.6667, 0.248], ["H", 0.3333, 0.0, 0.248], ["H", 0.1667, 0.1667, 0.248], ["H", 0.3333, 0.5, 0.248], ["H", 0.5, 0.8333, 0.248], ["H", 0.5, 0.3333, 0.248], ["H", 0.6667, 0.6667, 0.248], ["H", 0.8333, 0.0, 0.248], ["H", 0.6667, 0.1667, 0.248], ["H", 0.8333, 0.5, 0.248], ["H", 0.0, 0.8333, 0.248], ["H", 0.0, 0.3333, 0.248], ["O", 0.6988, 0.327, 0.9089], ["Dy", 0.3363, 0.8266, 0.6411], ["O", 0.1865, 0.0109, 0.7211], ["O", 0.1847, 0.8342, 0.9647], ["O", 0.5012, 0.5079, 0.6111], ["O", 0.9564, 0.9731, 0.9054], ["Dy", 0.3812, 0.6032, 0.7085], ["Dy", 0.7847, 0.8035, 0.6934], ["O", 0.5081, 0.0038, 0.6155], ["O", 0.3256, 0.0309, 0.916], ["O", 0.0018, 0.989, 0.6698], ["O", 0.3768, 0.6751, 0.665], ["O", 0.8328, 0.6748, 0.6127], ["O", 0.6995, 0.2435, 0.8207], ["O", 0.2687, 0.9275, 0.6714], ["Dy", 0.483, 0.4544, 0.7601], ["O", 0.702, 0.38, 0.6656], ["Dy", 0.5824, 0.6676, 0.9393], ["O", 0.5944, 0.5709, 0.6723], ["Dy", 0.5551, 0.6941, 0.6395], ["O", 0.1629, 0.3251, 0.9664], ["Dy", 0.4039, 0.1246, 0.7032], ["O", 0.4194, 0.9029, 0.8811], ["O", 0.0168, 0.0051, 0.6103], ["O", 0.0785, 0.5921, 0.6665], ["O", 0.0187, 0.1765, 0.8114], ["O", 0.8217, 0.1696, 0.9671], ["Dy", 0.1702, 0.4709, 0.6434], ["O", 0.5243, 0.2945, 0.8571], ["O", 0.4931, 0.486, 0.9663], ["O", 0.0081, 0.4976, 0.6128], ["Dy", 0.8808, 0.7563, 0.8825], ["Dy", 0.0359, 0.4432, 0.7054], ["O", 0.3165, 0.1559, 0.9658], ["O", 0.3212, 0.0538, 0.8223], ["Dy", 0.0974, 0.1514, 0.7034], ["O", 0.0253, 0.2658, 0.7346], ["Dy", 0.891, 0.563, 0.6421], ["O", 0.1642, 0.3232, 0.6124], ["O", 0.0097, 0.5011, 0.9628], ["O", 0.8257, 0.5769, 0.8524], ["Dy", 0.5075, 0.2553, 0.8115], ["Dy", 0.1747, 0.4533, 0.9338], ["O", 0.2112, 0.6587, 0.7196], ["Dy", 0.0365, 0.1469, 0.8718], ["Dy", 0.5056, 0.3622, 0.642], ["O", 0.7331, 0.0593, 0.765], ["Dy", 0.7716, 0.1389, 0.7219], ["O", 0.2939, 0.2535, 0.7827], ["O", 0.6917, 0.8895, 0.6651], ["O", 0.7934, 0.0836, 0.8605], ["O", 0.3293, 0.2135, 0.6706], ["Dy", 0.1104, 0.9455, 0.9369], ["O", 0.3484, 0.6749, 0.9621], ["Dy", 0.5079, 0.214, 0.9391], ["O", 0.9007, 0.2255, 0.6724], ["Dy", 0.7454, 0.6871, 0.8203], ["O", 0.864, 0.9807, 0.7224], ["Dy", 0.8724, 0.032, 0.6385], ["Dy", 0.6943, 0.1825, 0.6498], ["O", 0.6286, 0.6696, 0.7325], ["O", 0.0137, 0.2723, 0.9082], ["O", 0.0563, 0.9566, 0.8525], ["O", 0.6947, 0.8587, 0.6099], ["O", 0.2096, 0.403, 0.6882], ["O", 0.6247, 0.8882, 0.9196], ["O", 0.6712, 0.3386, 0.6136], ["Dy", 0.7472, 0.3499, 0.8633], ["O", 0.6823, 0.8548, 0.8086], ["O", 0.2709, 0.2472, 0.8777], ["O", 0.6003, 0.4908, 0.7989], ["O", 0.6784, 0.3536, 0.9673], ["O", 0.9189, 0.8409, 0.7884], ["Dy", 0.8589, 0.0762, 0.9322], ["O", 0.9804, 0.0052, 0.9651], ["Dy", 0.7787, 0.0923, 0.812], ["Dy", 0.3164, 0.0612, 0.8682], ["O", 0.174, 0.8409, 0.6135], ["O", 0.6329, 0.692, 0.8609], ["O", 0.3366, 0.6582, 0.6119], ["O", 0.0071, 0.7265, 0.9134], ["O", 0.8255, 0.3724, 0.7233], ["Dy", 0.1236, 0.7906, 0.7037], ["O", 0.5027, 0.0226, 0.9634], ["O", 0.8274, 0.173, 0.6122], ["O", 0.6814, 0.5852, 0.9103], ["O", 0.8967, 0.6763, 0.6922], ["Dy", 0.707, 0.4699, 0.7066], ["O", 0.5085, 0.3239, 0.7286], ["O", 0.3508, 0.1827, 0.6119], ["O", 0.8179, 0.6762, 0.965], ["Dy", 0.1398, 0.3235, 0.774], ["Dy", 0.7588, 0.8671, 0.7629], ["Dy", 0.8402, 0.5258, 0.9362], ["O", 0.5864, 0.0931, 0.6916], ["Dy", 0.4873, 0.4711, 0.8802], ["O", 0.3171, 0.5023, 0.7523], ["Dy", 0.1135, 0.0241, 0.8073], ["Dy", 0.3914, 0.8639, 0.9282], ["O", 0.3899, 0.5565, 0.9106], ["Dy", 0.1841, 0.0297, 0.6409], ["Dy", 0.6035, 0.8808, 0.8719]]}, "structure_after_r2scan": {"lattice_angstrom": [[9.228, 5.328, 0.0], [-9.228, 5.328, 0.0], [0.0, 0.0, 47.477]], "sites_fractional": [["Si", 0.9992, 0.4996, 0.5773], ["Si", 0.1707, 0.8331, 0.5779], ["Si", 0.0006, 0.0017, 0.576], ["Si", 0.1689, 0.332, 0.5782], ["Si", 0.3333, 0.6655, 0.5767], ["Si", 0.3327, 0.1645, 0.5775], ["Si", 0.5009, 0.4987, 0.5765], ["Si", 0.6683, 0.8349, 0.576], ["Si", 0.5033, 0.0023, 0.5782], ["Si", 0.6676, 0.3345, 0.5779], ["Si", 0.8354, 0.6711, 0.5783], ["Si", 0.8338, 0.1684, 0.5779], ["C", 0.1668, 0.6658, 0.5642], ["C", 0.336, 0.0001, 0.5645], ["C", 0.1685, 0.1671, 0.5639], ["C", 0.3344, 0.4997, 0.564], ["C", 0.5, 0.8344, 0.5643], ["C", 0.5002, 0.3317, 0.5644], ["C", 0.6677, 0.667, 0.564], ["C", 0.8341, 0.0022, 0.5636], ["C", 0.6678, 0.1683, 0.5646], ["C", 0.8333, 0.5018, 0.5647], ["C", 0.0032, 0.8345, 0.5645], ["C", 0.0015, 0.3335, 0.5647], ["Si", 0.1665, 0.6665, 0.5244], ["Si", 0.3339, 1.0, 0.5246], ["Si", 0.1672, 0.167, 0.5243], ["Si", 0.3332, 0.4997, 0.5243], ["Si", 0.4997, 0.8336, 0.5244], ["Si", 0.4999, 0.3327, 0.5244], ["Si", 0.667, 0.6665, 0.5243], ["Si", 0.8335, 0.0007, 0.5241], ["Si", 0.6667, 0.1669, 0.5246], ["Si", 0.8331, 0.5003, 0.5246], ["Si", 0.0007, 0.8332, 0.5245], ["Si", 0.0002, 0.3331, 0.5247], ["C", 0.1667, 0.5, 0.511], ["C", 0.3333, 0.8333, 0.511], ["C", 0.1667, 1.0, 0.511], ["C", 0.3333, 0.3333, 0.511], ["C", 0.5, 0.6667, 0.511], ["C", 0.5, 0.1667, 0.511], ["C", 0.6667, 0.5, 0.511], ["C", 0.8333, 0.8333, 0.511], ["C", 0.6667, 1.0, 0.511], ["C", 0.8333, 0.3333, 0.511], ["C", 0.0, 0.6667, 0.511], ["C", 0.0, 0.1667, 0.511], ["Si", 0.1667, 0.5, 0.4711], ["Si", 0.3333, 0.8333, 0.4711], ["Si", 0.1667, 1.0, 0.4711], ["Si", 0.3333, 0.3333, 0.4711], ["Si", 0.5, 0.6667, 0.4711], ["Si", 0.5, 0.1667, 0.4711], ["Si", 0.6667, 0.5, 0.4711], ["Si", 0.8333, 0.8333, 0.4711], ["Si", 0.6667, 1.0, 0.4711], ["Si", 0.8333, 0.3333, 0.4711], ["Si", 0.0, 0.6667, 0.4711], ["Si", 0.0, 0.1667, 0.4711], ["C", 0.1667, 0.6667, 0.4579], ["C", 0.3333, 0.0, 0.4579], ["C", 0.1667, 0.1667, 0.4579], ["C", 0.3333, 0.5, 0.4579], ["C", 0.5, 0.8333, 0.4579], ["C", 0.5, 0.3333, 0.4579], ["C", 0.6667, 0.6667, 0.4579], ["C", 0.8333, 0.0, 0.4579], ["C", 0.6667, 0.1667, 0.4579], ["C", 0.8333, 0.5, 0.4579], ["C", 0.0, 0.8333, 0.4579], ["C", 0.0, 0.3333, 0.4579], ["Si", 0.1667, 0.6667, 0.4181], ["Si", 0.3333, 0.0, 0.4181], ["Si", 0.1667, 0.1667, 0.4181], ["Si", 0.3333, 0.5, 0.4181], ["Si", 0.5, 0.8333, 0.4181], ["Si", 0.5, 0.3333, 0.4181], ["Si", 0.6667, 0.6667, 0.4181], ["Si", 0.8333, 0.0, 0.4181], ["Si", 0.6667, 0.1667, 0.4181], ["Si", 0.8333, 0.5, 0.4181], ["Si", 0.0, 0.8333, 0.4181], ["Si", 0.0, 0.3333, 0.4181], ["C", 1.0, 0.5, 0.405], ["C", 0.1667, 0.8333, 0.405], ["C", 0.0, 0.0, 0.405], ["C", 0.1667, 0.3333, 0.405], ["C", 0.3333, 0.6667, 0.405], ["C", 0.3333, 0.1667, 0.405], ["C", 0.5, 0.5, 0.405], ["C", 0.6667, 0.8333, 0.405], ["C", 0.5, 1.0, 0.405], ["C", 0.6667, 0.3333, 0.405], ["C", 0.8333, 0.6667, 0.405], ["C", 0.8333, 0.1667, 0.405], ["Si", 1.0, 0.5, 0.3651], ["Si", 0.1667, 0.8333, 0.3651], ["Si", 0.0, 0.0, 0.3651], ["Si", 0.1667, 0.3333, 0.3651], ["Si", 0.3333, 0.6667, 0.3651], ["Si", 0.3333, 0.1667, 0.3651], ["Si", 0.5, 0.5, 0.3651], ["Si", 0.6667, 0.8333, 0.3651], ["Si", 0.5, 1.0, 0.3651], ["Si", 0.6667, 0.3333, 0.3651], ["Si", 0.8333, 0.6667, 0.3651], ["Si", 0.8333, 0.1667, 0.3651], ["C", 0.1667, 0.6667, 0.3518], ["C", 0.3333, 0.0, 0.3518], ["C", 0.1667, 0.1667, 0.3518], ["C", 0.3333, 0.5, 0.3518], ["C", 0.5, 0.8333, 0.3518], ["C", 0.5, 0.3333, 0.3518], ["C", 0.6667, 0.6667, 0.3518], ["C", 0.8333, 0.0, 0.3518], ["C", 0.6667, 0.1667, 0.3518], ["C", 0.8333, 0.5, 0.3518], ["C", 0.0, 0.8333, 0.3518], ["C", 0.0, 0.3333, 0.3518], ["H", 0.1667, 0.6667, 0.3293], ["H", 0.3333, 0.0, 0.3293], ["H", 0.1667, 0.1667, 0.3293], ["H", 0.3333, 0.5, 0.3293], ["H", 0.5, 0.8333, 0.3293], ["H", 0.5, 0.3333, 0.3293], ["H", 0.6667, 0.6667, 0.3293], ["H", 0.8333, 0.0, 0.3293], ["H", 0.6667, 0.1667, 0.3293], ["H", 0.8333, 0.5, 0.3293], ["H", 0.0, 0.8333, 0.3293], ["H", 0.0, 0.3333, 0.3293], ["Si", 0.9983, 0.4965, 0.9972], ["Si", 0.1703, 0.8311, 0.9989], ["Si", 0.996, 1.0, 0.9991], ["Si", 0.1653, 0.3302, 1.0], ["Si", 0.3313, 0.6611, 0.9974], ["Si", 0.3289, 0.1661, 0.0002], ["Si", 0.4975, 0.4945, 0.0008], ["Si", 0.6661, 0.8333, 0.0078], ["Si", 0.4993, 0.0051, 0.9982], ["Si", 0.6634, 0.3339, 0.001], ["Si", 0.837, 0.6697, 0.9984], ["Si", 0.8313, 0.1702, 0.9998], ["C", 0.1664, 0.6627, 0.0116], ["C", 0.3331, 0.999, 0.0129], ["C", 0.1619, 0.1637, 0.0134], ["C", 0.3327, 0.4994, 0.0129], ["C", 0.4972, 0.8335, 0.0111], ["C", 0.4973, 0.331, 0.0145], ["C", 0.6679, 0.6663, 0.0131], ["C", 0.8319, 0.0017, 0.0137], ["C", 0.6643, 0.1665, 0.0132], ["C", 0.8342, 0.5015, 0.0121], ["C", 0.0025, 0.835, 0.012], ["C", 0.9993, 0.3337, 0.0129], ["Si", 0.1661, 0.6647, 0.052], ["Si", 0.3335, 0.0003, 0.0525], ["Si", 0.1658, 0.1657, 0.0528], ["Si", 0.3322, 0.4995, 0.0526], ["Si", 0.4985, 0.8334, 0.0532], ["Si", 0.4988, 0.3323, 0.0533], ["Si", 0.6674, 0.6661, 0.0537], ["Si", 0.8341, 0.0011, 0.0539], ["Si", 0.6656, 0.1668, 0.0528], ["Si", 0.8345, 0.5006, 0.0523], ["Si", 0.0014, 0.8338, 0.0523], ["Si", 0.9998, 0.3342, 0.0525], ["C", 0.1667, 0.5, 0.0662], ["C", 0.3333, 0.8333, 0.0662], ["C", 0.1667, 1.0, 0.0662], ["C", 0.3333, 0.3333, 0.0662], ["C", 0.5, 0.6667, 0.0662], ["C", 0.5, 0.1667, 0.0662], ["C", 0.6667, 0.5, 0.0662], ["C", 0.8333, 0.8333, 0.0662], ["C", 0.6667, 1.0, 0.0662], ["C", 0.8333, 0.3333, 0.0662], ["C", 0.0, 0.6667, 0.0662], ["C", 0.0, 0.1667, 0.0662], ["Si", 0.1667, 0.5, 0.1061], ["Si", 0.3333, 0.8333, 0.1061], ["Si", 0.1667, 1.0, 0.1061], ["Si", 0.3333, 0.3333, 0.1061], ["Si", 0.5, 0.6667, 0.1061], ["Si", 0.5, 0.1667, 0.1061], ["Si", 0.6667, 0.5, 0.1061], ["Si", 0.8333, 0.8333, 0.1061], ["Si", 0.6667, 1.0, 0.1061], ["Si", 0.8333, 0.3333, 0.1061], ["Si", 0.0, 0.6667, 0.1061], ["Si", 0.0, 0.1667, 0.1061], ["C", 0.1667, 0.6667, 0.1194], ["C", 0.3333, 0.0, 0.1194], ["C", 0.1667, 0.1667, 0.1194], ["C", 0.3333, 0.5, 0.1194], ["C", 0.5, 0.8333, 0.1194], ["C", 0.5, 0.3333, 0.1194], ["C", 0.6667, 0.6667, 0.1194], ["C", 0.8333, 0.0, 0.1194], ["C", 0.6667, 0.1667, 0.1194], ["C", 0.8333, 0.5, 0.1194], ["C", 0.0, 0.8333, 0.1194], ["C", 0.0, 0.3333, 0.1194], ["Si", 0.1667, 0.6667, 0.1591], ["Si", 0.3333, 0.0, 0.1591], ["Si", 0.1667, 0.1667, 0.1591], ["Si", 0.3333, 0.5, 0.1591], ["Si", 0.5, 0.8333, 0.1591], ["Si", 0.5, 0.3333, 0.1591], ["Si", 0.6667, 0.6667, 0.1591], ["Si", 0.8333, 0.0, 0.1591], ["Si", 0.6667, 0.1667, 0.1591], ["Si", 0.8333, 0.5, 0.1591], ["Si", 0.0, 0.8333, 0.1591], ["Si", 0.0, 0.3333, 0.1591], ["C", 1.0, 0.5, 0.1722], ["C", 0.1667, 0.8333, 0.1722], ["C", 0.0, 0.0, 0.1722], ["C", 0.1667, 0.3333, 0.1722], ["C", 0.3333, 0.6667, 0.1722], ["C", 0.3333, 0.1667, 0.1722], ["C", 0.5, 0.5, 0.1722], ["C", 0.6667, 0.8333, 0.1722], ["C", 0.5, 1.0, 0.1722], ["C", 0.6667, 0.3333, 0.1722], ["C", 0.8333, 0.6667, 0.1722], ["C", 0.8333, 0.1667, 0.1722], ["Si", 1.0, 0.5, 0.2121], ["Si", 0.1667, 0.8333, 0.2121], ["Si", 0.0, 0.0, 0.2121], ["Si", 0.1667, 0.3333, 0.2121], ["Si", 0.3333, 0.6667, 0.2121], ["Si", 0.3333, 0.1667, 0.2121], ["Si", 0.5, 0.5, 0.2121], ["Si", 0.6667, 0.8333, 0.2121], ["Si", 0.5, 1.0, 0.2121], ["Si", 0.6667, 0.3333, 0.2121], ["Si", 0.8333, 0.6667, 0.2121], ["Si", 0.8333, 0.1667, 0.2121], ["C", 0.1667, 0.6667, 0.2254], ["C", 0.3333, 0.0, 0.2254], ["C", 0.1667, 0.1667, 0.2254], ["C", 0.3333, 0.5, 0.2254], ["C", 0.5, 0.8333, 0.2254], ["C", 0.5, 0.3333, 0.2254], ["C", 0.6667, 0.6667, 0.2254], ["C", 0.8333, 0.0, 0.2254], ["C", 0.6667, 0.1667, 0.2254], ["C", 0.8333, 0.5, 0.2254], ["C", 0.0, 0.8333, 0.2254], ["C", 0.0, 0.3333, 0.2254], ["H", 0.1667, 0.6667, 0.248], ["H", 0.3333, 0.0, 0.248], ["H", 0.1667, 0.1667, 0.248], ["H", 0.3333, 0.5, 0.248], ["H", 0.5, 0.8333, 0.248], ["H", 0.5, 0.3333, 0.248], ["H", 0.6667, 0.6667, 0.248], ["H", 0.8333, 0.0, 0.248], ["H", 0.6667, 0.1667, 0.248], ["H", 0.8333, 0.5, 0.248], ["H", 0.0, 0.8333, 0.248], ["H", 0.0, 0.3333, 0.248], ["O", 0.6812, 0.2928, 0.9082], ["Dy", 0.3593, 0.8456, 0.6442], ["O", 0.1413, 0.948, 0.7196], ["O", 0.1802, 0.8243, 0.9646], ["O", 0.501, 0.494, 0.6113], ["O", 0.9062, 0.9209, 0.9053], ["Dy", 0.3377, 0.542, 0.7046], ["Dy", 0.735, 0.7457, 0.6924], ["O", 0.5108, 0.007, 0.6134], ["O", 0.2803, 0.9994, 0.9181], ["O", 0.9541, 0.9313, 0.6686], ["O", 0.3339, 0.6499, 0.6649], ["O", 0.8383, 0.6789, 0.6128], ["O", 0.6278, 0.1841, 0.8184], ["O", 0.2113, 0.8686, 0.6701], ["Dy", 0.4386, 0.3993, 0.7593], ["O", 0.6344, 0.3349, 0.6654], ["Dy", 0.5079, 0.6203, 0.9344], ["O", 0.5239, 0.5306, 0.6734], ["Dy", 0.5168, 0.6677, 0.6382], ["O", 0.1678, 0.327, 0.9662], ["Dy", 0.356, 0.0665, 0.7011], ["O", 0.3827, 0.8753, 0.8829], ["O", 0.9977, 0.0048, 0.6104], ["O", 0.9984, 0.5127, 0.668], ["O", 0.9561, 0.1196, 0.8068], ["O", 0.8271, 0.1664, 0.9662], ["Dy", 0.1452, 0.4706, 0.641], ["O", 0.4737, 0.2366, 0.8602], ["O", 0.5106, 0.4969, 0.9675], ["O", 0.9948, 0.4992, 0.612], ["Dy", 0.8166, 0.7, 0.8819], ["Dy", 0.989, 0.3752, 0.7035], ["O", 0.3258, 0.1673, 0.9666], ["O", 0.2516, 1.0, 0.8254], ["Dy", 0.0567, 0.0856, 0.7024], ["O", 0.9772, 0.1978, 0.7324], ["Dy", 0.8404, 0.5244, 0.6403], ["O", 0.1759, 0.3332, 0.6125], ["O", 0.9933, 0.488, 0.962], ["O", 0.7597, 0.5178, 0.8523], ["Dy", 0.4381, 0.2039, 0.8131], ["Dy", 0.1115, 0.4021, 0.9324], ["O", 0.1595, 0.5926, 0.7177], ["Dy", 0.9734, 0.0871, 0.8707], ["Dy", 0.4465, 0.3296, 0.6441], ["O", 0.6743, 0.9966, 0.7609], ["Dy", 0.7237, 0.0684, 0.7162], ["O", 0.2453, 0.198, 0.7821], ["O", 0.6498, 0.8483, 0.6663], ["O", 0.7429, 0.0561, 0.8585], ["O", 0.2726, 0.157, 0.6716], ["Dy", 0.0489, 0.8792, 0.9371], ["O", 0.3439, 0.6661, 0.9622], ["Dy", 0.4864, 0.1876, 0.9381], ["O", 0.8437, 0.162, 0.6737], ["Dy", 0.6951, 0.6459, 0.8206], ["O", 0.8196, 0.9189, 0.722], ["Dy", 0.8358, 0.9992, 0.6397], ["Dy", 0.6689, 0.1676, 0.6452], ["O", 0.5918, 0.6085, 0.7331], ["O", 0.9646, 0.2148, 0.908], ["O", 0.9378, 0.8777, 0.8483], ["O", 0.6706, 0.8386, 0.6104], ["O", 0.1673, 0.3571, 0.6834], ["O", 0.5872, 0.8515, 0.9189], ["O", 0.6677, 0.3364, 0.6131], ["Dy", 0.6994, 0.2925, 0.8621], ["O", 0.6306, 0.8091, 0.8078], ["O", 0.2096, 0.1929, 0.8716], ["O", 0.5338, 0.4418, 0.8016], ["O", 0.657, 0.3325, 0.9668], ["O", 0.8623, 0.7802, 0.7873], ["Dy", 0.819, 0.0309, 0.9334], ["O", 0.9667, 0.9909, 0.9649], ["Dy", 0.7183, 0.0426, 0.8074], ["Dy", 0.2814, 0.0219, 0.8708], ["O", 0.1854, 0.8373, 0.6126], ["O", 0.5782, 0.6499, 0.8619], ["O", 0.3323, 0.663, 0.6118], ["O", 0.9644, 0.6807, 0.9103], ["O", 0.7674, 0.2952, 0.7203], ["Dy", 0.0733, 0.7218, 0.7009], ["O", 0.4947, 0.0088, 0.9628], ["O", 0.826, 0.1658, 0.6126], ["O", 0.6211, 0.528, 0.91], ["O", 0.8431, 0.62, 0.6899], ["Dy", 0.6656, 0.4134, 0.7075], ["O", 0.4598, 0.2664, 0.7273], ["O", 0.3274, 0.1577, 0.6124], ["O", 0.8439, 0.679, 0.964], ["Dy", 0.0922, 0.2661, 0.7712], ["Dy", 0.7078, 0.8086, 0.7616], ["Dy", 0.8062, 0.4919, 0.9358], ["O", 0.513, 0.0223, 0.6781], ["Dy", 0.4371, 0.4222, 0.8778], ["O", 0.2714, 0.4377, 0.7484], ["Dy", 0.0457, 0.9656, 0.8076], ["Dy", 0.3545, 0.8416, 0.9313], ["O", 0.3232, 0.4932, 0.9081], ["Dy", 0.1434, 0.9839, 0.6389], ["Dy", 0.5621, 0.85, 0.8717]]}, "definitions": "The barrier for holes is the channel's valence edge less the insulator's, and that for electrons is the insulator's conduction edge less the channel's. By our own rule, the glass's valence edge passes over one filled level for every 20 anions, which in oxides usually puts it 0.2 to 0.7 eV under the highest, and with nitrogen can put it further. Its conduction edge passes over up to as many empty levels that are spread over fewer than ten atoms.", "notes_on_the_results": {"caveats": ["Half or more of this design's stacks partly crystallised, so its mean barriers aren't those of a wholly amorphous insulator."]}, "run_times": ["r²SCAN and HSE06 on the channel's crystal in our DFT code (8 atoms): 8 s on 16 vCPUs (Intel Xeon).", "melt, quench and vibrations of the glass with PET-MAD, 6 runs (95 atoms): 777 to 1,627 s each on 4 vCPUs (Intel Xeon).", "r²SCAN relaxation of the glass in our DFT code, 6 runs (95 atoms): 201 to 545 s each on 16 vCPUs (AMD EPYC, Intel Xeon).", "levels of the glass in our DFT code, once with HSE06 and twice with dielectric-dependent PBE0, 6 runs (95 atoms): 200 to 329 s each on 16 vCPUs (AMD EPYC).", "melt and quench of the insulator on the channel with PET-MAD, 10 runs (270 atoms): 883 to 2,209 s each on 16 vCPUs (AMD EPYC, Intel Xeon).", "r²SCAN relaxation of the stack in our DFT code, 10 runs (366 atoms): 248 to 1,068 s each on 16 vCPUs (AMD EPYC, Intel Xeon)."]}